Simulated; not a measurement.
{"formula": "In2CrSbO8", "space_group": "Cmmm", "property": "altermagnetism and spin splitting", "method": {"name": "r²SCAN+U (U = 1 eV on Cr)", "program": "dft", "known_error": "Its classing of a given order agreed with a second analysis for all 137 antiferromagnets in our tests, so it is as sure as the calculated order and structure."}, "notes": ["These values belong to the calculated collinear order, which may well not be the real one, and another order would have others.", "The values leave out spin–orbit coupling.", "The remaining notes are on the crystal's structure and ground state.", "r²SCAN+U can choose the wrong magnetic order, or give one to a crystal that really has none."], "caution": "The crystal's structure or ground state is in some doubt; see the notes after the results.", "values": {"is_altermagnet": false, "largest_spin_moment_within_a_sphere_μB": 1.08}, "structure": {"cell": {"a": 6.588, "b": 6.792, "c": 6.256}, "sites": [["In", "4k", 0, 0, 0.2456], ["Cr", "2b", 0.5, 0, 0], ["Sb", "2c", 0.5, 0, 0.5], ["O", "4g", 0.229, 0, 0], ["O", "4h", 0.2069, 0, 0.5], ["O", "8n", 0, 0.3187, 0.2413]], "relaxed_in": "r²SCAN+U (U = 1 eV on Cr)", "starting_structure": "a calculated one from the Alexandria database"}, "ground_state": {"method": "r²SCAN+U", "program": "dft", "energy_above_hull_meV_per_atom": 103, "magnetic_order": "antiferromagnetic", "kind_of_order_is_decided_in_this_method": false}, "notes_on_the_results": {"notes": ["In the calculated order, spins are parallel out to 4.73 Å, and opposed in all of the Cr–Cr pairs at 6.26 Å and in none at 6.59 Å. The real crystal's pattern can be another.", "It isn't an altermagnet, since a translation takes one spin's atoms to the other's, which makes the two spins' bands the same at every k-point. None of the orders that were searched is one.", "The remaining notes are on the crystal's structure and ground state.", "The magnetic order is undecided, since the lowest states are too close to rank with confidence.", "The gap depends on the order: in r²SCAN+U and on the same k-points, another state, with a net moment of 1.0 μB per formula unit, has a gap that is 0.26 eV narrower.", "In our tests on oxides of tetravalent or pentavalent Cr, so narrow a gap in r²SCAN with a U was typically a quarter of HSE06's. So it may be several times too narrow, though the only one that we could set against measurement was too wide."]}}